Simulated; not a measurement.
{"formula": "NiRhRuO6", "space_group": "P-31c", "property": "band gap", "method": {"name": "HSE06, without phonons or spin–orbit coupling", "program": "dft", "known_error": "In our tests on 44 magnetic insulators of 3d metals, HSE06 missed the measured gap, mostly an edge of absorption, by 0.7 eV on average, and was usually too wide."}, "notes": ["HSE06's band edges were sought on its k-mesh, at points where the ground state's bands lie at or near their edges, and where its own levels pointed to a narrower gap. So a place that symmetry doesn't fix is usually taken from those bands, and is only rough.", "An atomic sphere holds only a third to three quarters of a 4d or 5d ion's spin.", "Coordinates of k are in the reciprocal axes of the conventional cell.", "The remaining notes are on the crystal's structure and ground state.", "The ground state leaves out spin–orbit coupling, which is strong on Rh and Ru, and can change or remove the moments, and with them the order and any gap.", "r²SCAN+U can choose the wrong magnetic order, or give one to a crystal that really has none."], "caution": "Some of these results are doubtful; see the notes after them.", "values": {"band_gap_eV": 0.75, "gap_type": "indirect", "valence_top_at": "near k = (0.34, −0.17, 0.24)", "conduction_bottom_at": "near k = (0, 0, 0.33)", "least_direct_gap_eV": 0.9, "least_direct_gap_at": "near k = (0.17, −0.06, 0.09)", "sizes_of_the_largest_moments_within_atomic_spheres_μB": {"Ni": 1.69, "Ru": 1.45, "Rh": 0.69, "O": 0.35}}, "structure": {"cell": {"a": 5.031, "c": 8.61}, "sites": [["Ni", "2b", 0, 0, 0], ["Rh", "2c", "1/3", "2/3", 0.25], ["Ru", "2d", "2/3", "1/3", 0.25], ["O", "12i", 0.0018, 0.3468, 0.6284]], "relaxed_in": "r²SCAN+U (U = 2.4 eV on Ni)", "starting_structure": "a calculated one from the Alexandria database"}, "ground_state": {"method": "r²SCAN+U", "program": "dft", "energy_above_hull_meV_per_atom": 97, "band_gap_eV": 0.29, "magnetic_order": "antiferromagnetic", "kind_of_order_is_decided_in_this_method": false}, "notes_on_the_results": {"notes": ["HSE06 can hold up moments and open a false gap in a compound of a 4d or 5d metal that is really a metal, as many ruthenates and molybdates are.", "The remaining notes are on the crystal's structure and ground state.", "The magnetic order is undecided, since the lowest states are too close to rank with confidence.", "In its magnetic order, a distortion shifts atoms by up to 0.05 Å, which is averaged out in the structure that is given."]}, "run_times": {"this_property": ["HSE06 single point with band energies, 5 runs (18 atoms, 48 k-points, spin-polarised): from 53 s (bands at 5 k-points) to 2.4 min (bands at 21 k-points) on 16 vCPUs (AMD EPYC), summing to 8.1 min.", "PBEsol+U single point, 7 runs (18 atoms, 18 k-points, spin-polarised): 8 to 29 s each on 4 vCPUs, summing to 2.0 min.", "PBEsol+U search for the lowest filling of the orbitals (18 atoms, 18 k-points, spin-polarised, light settings): 1.7 min on 4 vCPUs (Intel Xeon).", "Together these used 2.4 vCPU-hours."]}}